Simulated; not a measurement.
{"formula": "La3MgAlS7", "space_group": "P6_3", "property": "point defect", "of": {"defect": "N on S's site", "site": ["S", "2b", "1/3", "2/3", 0.7834]}, "method": {"name": "r²SCAN supercell at one k-point, searched from several starting structures in PBEsol, corrected for its size, and set against HSE06's band edges", "program": "VASP 6.6.1, with our DFT code for the band edges and the permittivity, and pydefect 0.10.1 for the correction", "known_error": "Twenty-four acceptors' levels were 0.26 eV from measured ones on average, and mostly too deep, and localised holes were up to 0.8 eV too deep; formation energies were 0.5 eV off for Schottky and Frenkel pairs, nearly all in halides, and a like calculation of neutral oxygen vacancies was 0.8 eV off."}, "notes": ["N₂ is taken as no richer than at 1000 K and 1 bar, and all else is at 0 K.", "The remaining notes are on the crystal's structure and ground state.", "The gap in r²SCAN is typically 20 to 30% too narrow, by our tests."], "caution": "Some of these results are doubtful; see the notes after them.", "structure": {"cell": {"a": 10.251, "c": 6.116}, "sites": [["La", "6c", 0.1396, 0.376, 0], ["Mg", "2a", 0, 0, 0.2909], ["Al", "2b", "1/3", "2/3", 0.4201], ["S", "2b", "1/3", "2/3", 0.7834], ["S", "6c", 0.0886, 0.234, 0.5473], ["S", "6c", 0.1031, 0.5833, 0.2743]], "relaxed_in": "r²SCAN", "starting_structure": "a calculated one from the Materials Project"}, "values": {"host_band_gap_eV": 3.37, "stable_charges": [0, -1], "further_charges_may_be_stable": true, "transition_levels": [{"charges": "0/-1", "above_valence_band_eV": 0.41, "below_conduction_band_eV": 2.96, "kind": "hole localised at the defect"}], "formation_energy_with_fermi_level_at_valence_band_top_eV": {"+1": 3.99, "0": 3.38, "-1": 3.79}, "formation_energy_with_fermi_level_in_mid_gap_eV": 2.1, "growth_for_these_energies": {"favours_the_defect": "most", "chemical_potentials_from_elements_at_0_K_eV": {"N": -1.03, "S": -0.94}, "in_equilibrium_with": ["N₂ gas at 1000 K and 1 bar", "solid La₂S₃ from the Materials Project", "solid MgS from the Materials Project", "solid AlN from the Materials Project"]}, "unpaired_electrons": {"0": 1, "-1": 0}, "capture_of_a_carrier": {"charge_before": 0, "captures": "electron", "zero_phonon_line_eV": 2.97, "relaxation_energy_eV": 0.58, "mean_phonon_energy_meV": 29, "huang_rhys_factor": 20.0, "classical_barrier_to_nonradiative_capture_eV": 2.45, "emission_peak_if_radiative_eV": 2.38, "emission_width_at_300_K_eV": 0.43}}, "ground_state": {"method": "r²SCAN", "program": "our DFT code", "energy_above_hull_meV_per_atom": 0, "magnetic_order": "none"}, "notes_on_the_results": {"notes": ["Charges from +3 to −1 were calculated, in a supercell of 48 atoms whose images lie 10.3 Å apart. There, at one mean-value k-point, away from Γ, VASP relaxed 21 defect structures with PBEsol, and then, with r²SCAN, the best at each charge that the defect held. A relaxation stops, often at its first step in the second functional, once it is predicted to gain under 4 meV more in the first or 8 meV in the second, and that gain is counted. One that runs out of steps may have up to 50 meV left. The size correction (after Kumagai and Oba) uses a static permittivity of 15.4 to 20.0 by axis. Of three sites it is on the one that is lowest at a charge of −1, by 0.07 and 0.90 eV in PBEsol. Its other charges were started only there, and on another site its levels may differ.", "Aligned by the mean electrostatic potential, HSE06's valence-band top lies 0.37 eV below r²SCAN's, and its conduction-band bottom 0.20 eV above r²SCAN's, whose gap is 2.80 eV with the supercell's settings. Unless it is said below, a deep level stays put while those edges move, so its depth changes by that edge's shift.", "At the level (0/−1) the hole is localised on a pair of S that were 3.65 Å apart. Its energy is taken from the orbital that it empties, in the distorted cell with that orbital filled, since r²SCAN would spread it out, and moves with the valence-band top from r²SCAN to HSE06. It isn't known whether the defect can turn positive, since no starting structure put a second hole into the first one's distortion.", "At a charge of −1, it has 1 Al at 1.86 Å and 3 La at 2.51 to 2.57 Å, where S had 1 Al at 2.22 Å and 3 La at 2.94 Å. At a charge of 0 the defect has the localised hole. It is shared by two S, which close from 3.65 to 3.34 Å and hold 36% and 32% of its orbital.", "At a charge of +1 it or the atoms near it can rearrange, but the best such structure that was found misses being stable by 0.60 eV where it comes nearest: it has 1 S at 1.73 Å, 1 Al at 1.87 Å and 2 La at 2.49 Å, where S had 1 Al at 2.22 Å and 3 La at 2.94 Å (of which 1 La is now 4.30 Å away and 1 Al is now 5.30 Å away), and lies 2.8 Å off the site, and one S atom has moved 0.9 Å off its site.", "At a charge of 0 the defect can capture an electron from the conduction-band bottom, which frees 2.97 eV. The atoms then move, by 3.0 amu^½ Å in mass-weighted distance, and give 0.58 eV to phonons, so the emission peaks at 2.38 eV. Of that relaxation, 0.22 eV is the correction for the cell's size, mostly for the ions' polarisation beyond it. The motion and its forces are only those within the cell. By the forces that set off that motion, the phonons' mean energy is 29 meV, and so the Huang–Rhys factor is 20. That makes the band 0.31 eV wide at half its height in the cold, and 0.43 eV at 300 K. The two states' parabolas cross 2.4 eV up, which is the classical barrier to capture without light. Any error in HSE06's gap passes into these energies. Stiff modes rule the phonons' mean energy, so the Huang–Rhys factor is a lower bound. In our tests in GaN, this method's emission peaks were 0.15 to 0.9 eV too low.", "Much of the conduction-band bottom lies on La, whose 4f levels r²SCAN misplaces, so the defect's levels are less sure than usual. At a charge of +2, r²SCAN's own state would be stable. It is left out, since this method can't put a further hole's energy on the same footing as the trapped first one's, so the defect may well turn positive.", "These further numbers aren't settled. A state at a charge of +3 isn't counted, since this method can't put a further, loosely held hole on the same footing as the trapped first one. If it is counted, then by r²SCAN's own states, at +3, +2, +1, 0 and −1, without the trapped one, (+3/−1) lies 0.38 eV above the valence-band top.", "Only the nearest neighbours are listed, so longer bonds may be left out. HSE06 often makes so wide a gap too narrow, by a few tenths of an eV or, in the widest, by over 2 eV, so levels may lie further from one edge or both than is given, and one just inside the true gap may be missed. The edges' error also passes into the formation energies of charged states, and of those with a shallow or localised carrier."]}, "run_times": {"this_property": ["Our DFT code, r²SCAN single point (24 atoms, 36 k-points): 25 s on 4 vCPUs (Intel Xeon).", "Our DFT code, HSE06 single point with band energies (24 atoms, 36 k-points, bands at 1 k-point): 2.5 min on 32 vCPUs (Intel Xeon).", "Our DFT code, r²SCAN single point with band energies (24 atoms, 45 k-points, bands at 4 k-points): 27 s on 4 vCPUs (Intel Xeon).", "Our DFT code, r²SCAN DFPT Γ-point phonons, permittivity and Born charges with their ground state (24 atoms, 36 k-points, further k-points of its own for the field's response): 2.2 min on 16 vCPUs (AMD EPYC).", "pydefect, finite-size charge corrections, 31 runs: 1 to 3 s each on 4 vCPUs, summing to 66 s.", "Its runs, timed or not, include those on the perfect crystal, and any on an element, but not those behind its hull of competing phases."]}}